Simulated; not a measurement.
{"formula": "Sr2CuOsO6", "space_group": "I4/m", "property": "magnetic moments under pressure", "method": {"name": "r²SCAN, from cells of slightly less and more volume with the shape and atoms relaxed, at 0 K", "program": "dft", "known_error": "In our tests of r²SCAN on three strongly magnetic metals, the net moment's fall with pressure was within 12% of the measured one in two of them, but three times too small in YFe₂, and in 29 crystals whose d ln m/d ln V was 1 or more, another meta-GGA found no magnetic order in half, and typically differed by a factor of two in the rest."}, "notes": ["The values leave out spin–orbit coupling.", "The remaining notes are on the crystal's structure and ground state.", "r²SCAN binds monovalent Cu in oxides too weakly against divalent Cu and the metal, by about 0.1 eV for each Cu atom in our test against measurement. So it makes Cu₂O unstable against CuO and Cu, though the real one is stable.", "Without a U, r²SCAN can turn an insulating oxide or halide with moments into a metal.", "The magnetic orders were compared without spin–orbit coupling, which is strong on Os, and can change which is lowest.", "r²SCAN can give a metal moments that are too large, or that the real one lacks, and can choose the wrong order."], "structure": {"cell": {"a": 5.342, "c": 8.599}, "sites": [["Sr", "4d", 0, 0.5, 0.25], ["Cu", "2a", 0, 0, 0], ["Os", "2b", 0, 0, 0.5], ["O", "4e", 0, 0, 0.2742], ["O", "8h", 0.1979, 0.3098, 0]], "relaxed_in": "r²SCAN", "starting_structure": "a calculated one from the Materials Project"}, "values": {"log_moment_slope_with_log_volume": -0.05, "hydrostatic_bulk_modulus_GPa": 135}, "ground_state": {"method": "r²SCAN", "program": "dft", "energy_above_hull_meV_per_atom": 14, "magnetic_order": "ferrimagnetic"}, "notes_on_the_results": {"notes": ["With 2% less and more volume (steps of 0.02 in ln V), and the shape and atoms relaxed, in the same magnetic order, the pressure changes by +2.85 and −2.55 GPa, which is a bulk modulus of 135 GPa. Each 1% of volume changes a by 0.23% and c by 0.54%.", "The integral of the spin density's size, which is 0.25 μB per atom, changes by +0.09% when squeezed and by −0.10% when stretched, so d ln m/d ln V is −0.05. The net moment doesn't change."]}, "run_times": {"this_property": ["r²SCAN relaxation in a fixed cell, 5 runs (10 atoms, 9×9×9 k-mesh, spin-polarised): from 18 s (2 steps) to 30 s (3 steps) on 16 vCPUs (AMD EPYC), summing to 1.9 min."]}}